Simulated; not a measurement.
{"series": "Co(PF3)3* → Co(PF3)2* + PF3*, on the clean faces of conductors", "what_changes": "the face", "about": "These values are gathered from the members' own records, and the series may have further members that aren't given here. A pair of members is compared in the methods that have both. The methods disagree on it if two put it in opposite orders, each by more than any stated margin, and it's otherwise too close to tell if one is within that margin. Signs are counted likewise. A percentage is null where the mean size is within the margin. Agreement between methods doesn't show that they're right.", "quantities": [{"quantity": "the reaction's energy, in eV", "methods_and_checks": ["Plane-wave PAW DFT. rev-vdW-DF2 made the structures and vibrations, from starts that learned potentials proposed, and r²SCAN+rVV10, optB88-vdW and RPBE are single points on those structures. optB88-vdW is close kin to rev-vdW-DF2, so their agreement shows little, and RPBE has no dispersion, so it binds large fragments too weakly. A star marks what is adsorbed. Each fragment is alone in its cell on a clean face, where a film that grows is crowded and rough. Energies are electronic, with no zero-point energy unless they say so. Against 9 binding energies of H, O and small molecules on Ru, Rh and Ir, derived from measurements, the mean absolute error was 0.33 eV (29% of the mean size) in rev-vdW-DF2, 0.49 (43%) in r²SCAN+rVV10, 0.33 (29%) in optB88-vdW and 0.29 (25%) in RPBE. In rev-vdW-DF2, all of them were too strong. RPBE's error is mostly that of NH₃ and two alkanes, which it binds too weakly or not at all. In rev-vdW-DF2, 7 differences between them of over 0.2 eV (0.61 on average) were 25% off, and 100% had the right sign. So rev-vdW-DF2 missed our pass mark (0.2 eV and 25%, with differences under 50% off and 85% right in sign). Trends between faces are barely tested. No measured case had a halogen, a precursor or a large ligand, or was on Mo or a compound. In all 26 whole reactions that were checked against tabulated enthalpies (of metal halides, carbonyls and RuO₄), all four methods put the way from the gaseous precursor to the film too far uphill, by a mean 1.6 to 1.9 eV a molecule (47% to 57% of the mean size). Their spread doesn't show this error, and how it's shared among the steps is unknown."], "members": [{"member": "Co(0001)", "note": "Co(PF3)3* has a ligand that touches its Co only by another atom than the usual P, which is 3.38 Å away. Co(PF3)3* has a ligand that touches its Co only by another atom than the usual P, which is 3.38 Å away. Co(PF3)3* has a ligand that touches its Co only by another atom than the usual P, which is 2.81 Å away. Co(PF3)3* changes the cell's moment by -1.2 μB in rev-vdW-DF2, but by +2.4 in r²SCAN+rVV10, so their magnetic states may differ. Co(PF3)3* is 0.17 eV higher in rev-vdW-DF2 in the lowest pose found with no bond past the usual limit. Co(PF3)2* has a ligand that touches its Co only by another atom than the usual P, which is 3.13 Å away. Co(PF3)2* has a ligand that touches its Co only by another atom than the usual P, which is 3.13 Å away.", "rev-vdW-DF2": -0.19, "r²SCAN+rVV10": -0.03, "optB88-vdW": -0.18, "RPBE": -0.28}, {"member": "CoAl(110)", "rev-vdW-DF2": -0.65, "r²SCAN+rVV10": -0.52, "optB88-vdW": -0.59, "RPBE": -0.76}, {"member": "CoSi(100)", "note": "Co(PF3)2* has a moment, but r²SCAN+rVV10 would make the whole slab a magnet. So that method ran without spin, and its energy includes rev-vdW-DF2's change with spin, of -0.09 eV. Co(PF3)2* is 0.27 eV higher in rev-vdW-DF2 in the lowest pose found with no bond past the usual limit.", "rev-vdW-DF2": -1.13, "r²SCAN+rVV10": -1.2, "optB88-vdW": -1.08, "RPBE": -1.4}, {"member": "CoSi₂(110)", "rev-vdW-DF2": -0.24, "r²SCAN+rVV10": -0.16, "optB88-vdW": -0.28, "RPBE": -0.44}, {"member": "CoSi₂(111)", "rev-vdW-DF2": -1.08, "r²SCAN+rVV10": -1.54, "optB88-vdW": -0.87, "RPBE": -1.08}]}, {"quantity": "the barrier, as the rise from the reactants to the highest of them, the top and the products, in eV"}]}